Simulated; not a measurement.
{"formula": "SrBiGaO5", "space_group": "C2/c", "property": "elastic stiffness", "method": {"name": "r²SCAN, from the stresses under strains of about 1% with the atoms relaxed, at 0 K", "program": "dft", "known_error": "In our tests of r²SCAN on semiconductors and insulators without moments, the bulk modulus was typically 6% from the measured one (167 crystals), and the shear modulus 4%, mostly too high (57)."}, "notes": ["The constants are the independent ones, in Voigt's notation, with x along a and y in the plane of a and b.", "The values leave out spin–orbit coupling.", "The remaining notes are on the crystal's structure and ground state.", "The gap in r²SCAN is typically 20 to 30% too narrow, by our tests."], "structure": {"cell": {"a": 7.015, "b": 9.51, "c": 7.6, "beta": 114.2}, "sites": [["Sr", "4e", 0, 0.3388, 0.25], ["Bi", "4a", 0, 0, 0], ["Ga", "4e", 0, 0.6887, 0.25], ["O", "4e", 0, 0.083, 0.25], ["O", "8f", 0.1067, 0.2041, 0.6089], ["O", "8f", 0.1869, 0.4383, 0.9207]], "relaxed_in": "r²SCAN", "starting_structure": "a calculated one from the Alexandria database"}, "values": {"bulk_modulus_GPa": null, "shear_modulus_GPa": null, "young_modulus_GPa": null, "poisson_ratio": null, "elastically_stable": false, "elastic_constants_GPa": {"C11": 145, "C12": 60.1, "C13": 54.3, "C22": 221, "C23": 70.3, "C33": 164, "C44": 8.7, "C55": 66.9, "C66": 22.6, "C15": 45.4, "C25": 8.9, "C35": -9.4, "C46": 34.3}, "density_g_per_cm3": 6.41}, "ground_state": {"method": "r²SCAN", "program": "dft", "energy_above_hull_meV_per_atom": 10, "magnetic_order": "none"}, "notes_on_the_results": {"notes": ["The crystal is mechanically unstable, and has no moduli: a strain in the proportions ε₄ = 1, ε₆ = −0.8 lowers its energy."]}, "run_times": {"this_property": ["r²SCAN relaxation in a fixed cell for the elastic constants, 9 runs (16 atoms, 84 k-points): from 11 s (5 steps) to 26 s (7 steps) on 16 vCPUs (AMD EPYC), summing to 2.7 min."]}}